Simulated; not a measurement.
{"formula": "RbBa2PuO6", "space_group": "P2_1/c", "property": "relaxed structure and formation energy", "method": {"name": "r²SCAN+U (U = 1 eV on Pu)", "program": "dft", "known_error": "On 18 oxides and halides of Np and Pu in our tests, each left out of the fit of its elements' energies, it missed measured formation enthalpies by 0.04 eV per atom on average, but, partly against estimated enthalpies, it put some halides 0.05 to 0.27 too low."}, "notes": ["A learned potential took the relaxation's first steps, and DFT finished it. No distortion of lower symmetry was looked for, except any that an order of spins or orbitals brings, so the crystal may be unstable against one.", "The values with spin–orbit coupling rest on a further run, with no atom moved and the spins started along c. All the others leave it out.", "The hull is built from a list of measured and predicted phases of these elements, in the same method. Most of those were relaxed by a learned potential and then loosely by DFT, which in a few left the potential's cell as it was.", "The energies of the metals with a U, and of O₂, F₂ and Cl₂, each have a shift that is fitted to measured formation enthalpies.", "The density takes Pu's mass number as 244.", "A label such as O1 counts that element's sites, in the structure's order.", "The formation energy is relative to bcc Rb, bcc Ba, Pu's fitted energy and O₂'s fitted energy.", "Our list of phases has no other structure of this formula, so none was compared.", "The moments on plutonium are the spins alone, without the orbital moment, which opposes the spin and is usually as large or larger. The real moments on plutonium, and their order, may be quite different, or they may vanish.", "Plutonium has no stable isotope, so this crystal is radioactive.", "The formation energy isn't corrected for spin–orbit coupling.", "In our tests on NpO₂ and PuO₂, the gap in r²SCAN+U was 0.9 to 1.4 eV too narrow (against the measured gaps in McCleskey et al., J. Appl. Phys. 113, 013515, 2013).", "With spin–orbit coupling a gap in r²SCAN+U is usually too narrow, so it needn't be nearer the real one than the gap without.", "r²SCAN+U can choose the wrong magnetic order, or give one to a crystal that really has none."], "caution": "Some of these results are doubtful; see the notes after them.", "values": {"formation_energy_eV_per_atom": -2.723, "energy_above_hull_meV_per_atom": 0, "band_gap_eV": 2.32, "gap_is_direct": false, "least_direct_gap_eV": 2.43, "density_g_per_cm3": 6.27, "volume_Å3_per_atom": 18.53, "magnetic_order": "ferromagnetic", "kind_of_order_is_decided_in_this_method": false, "net_moment_μB_per_formula_unit": 1.0, "band_gap_with_spin_orbit_eV": 1.78, "dimensions_of_bonding": 3, "is_polar": false, "nearest_neighbours_Å": {"Pu–O": 1.99, "Ba–O": 2.64, "Rb–O": 2.71}, "neighbours": {"Rb": "6 O (2 at 2.71, 2 at 2.83 and 2 at 2.88 Å) [RbO₆ octahedron, angles 79 to 101°]", "Ba": "7 O at 2.64 to 3.16 Å [1 more O at 3.60 Å]", "Pu": "6 O (2 at 1.99, 2 at 2.01 and 2 at 2.03 Å) [PuO₆ octahedron]", "O1": "1 Pu at 1.99 Å, 3 Ba (1 at 2.70, 1 at 3.01 and 1 at 3.16 Å) and 1 Rb at 2.71 Å", "O2": "1 Pu at 2.03 Å, 2 Ba at 2.67 and 2.81 Å and 1 Rb at 2.88 Å", "O3": "1 Pu at 2.01 Å, 2 Ba at 2.64 and 2.67 Å and 1 Rb at 2.83 Å"}, "shortest_distances_of_other_pairs_Å": {"Rb–Ba": 3.7, "Ba–Pu": 3.76}, "lowest_mixture_of_other_formulas": [{"formula": "Ba2PuO5", "space_group": "C2/c", "share_of_atoms": 0.64, "formation_energy_eV_per_atom": -3.037, "structure_is_from": "Alexandria"}, {"formula": "Rb5PuO6", "space_group": "C2/m", "share_of_atoms": 0.24, "formation_energy_eV_per_atom": -2.041, "structure_is_from": "Alexandria"}, {"formula": "BaO2", "space_group": "I4/mmm", "share_of_atoms": 0.12, "formation_energy_eV_per_atom": -2.186, "structure_is_from": "the Materials Project"}], "energy_above_that_mixture_meV_per_atom": -27}, "structure": {"cell": {"a": 6.255, "b": 6.625, "c": 10.82, "beta": 124.27}, "sites": [["Rb", "2a", 0, 0, 0], ["Ba", "4e", 0.2255, 0.0464, 0.7405], ["Pu", "2d", 0.5, 0, 0.5], ["O", "4e", 0.2018, 0.1612, 0.4637], ["O", "4e", 0.2577, 0.74, 0.91], ["O", "4e", 0.4159, 0.0789, 0.2981]], "relaxed_in": "r²SCAN+U (U = 1 eV on Pu)", "before_relaxation": {"source": "a calculated one from the Alexandria database", "space_group": "P2_1/c", "cell": {"a": 6.318, "b": 6.693, "c": 10.996, "beta": 124.16}, "sites": [["Rb", "2a", 0, 0, 0], ["Ba", "4e", 0.2241, 0.045, 0.7381], ["Pu", "2d", 0.5, 0, 0.5], ["O", "4e", 0.2014, 0.1602, 0.4649], ["O", "4e", 0.2588, 0.739, 0.9088], ["O", "4e", 0.4171, 0.0812, 0.3001]]}}, "notes_on_the_results": {"notes": ["Another state ties with parallel spins, which are shown by convention.", "The lowest orders that were compared lie within 1 meV per magnetic atom of each other, so in this method the crystal would order only below about 10 K, if at all, unless other pairs of spins couple more strongly.", "Through its 7 O, Ba shares edges with 3 Ba and 3 Pu, and corners with 4 Ba and 1 Pu. Through its 6 O, Pu shares edges with 6 Ba, and corners with 2 Ba. That count leaves out Rb.", "The relaxed crystal is itself among the listed phases, one from Alexandria.", "The magnetic order is undecided, since the lowest states are too close to rank with confidence.", "The gap depends on the order: in r²SCAN+U and on the same k-points, another state, with opposed spins and no net moment, has a gap that is 0.06 eV wider.", "Occupations of the f shells' natural orbitals, out of 1 for each spin, with U = 1 eV on Pu: Pu, majority 0.99, 0.53, 0.52, 0.51, 0.23, 0.22, 0.21 and minority 0.37, 0.36, 0.34, 0.20 × 2, 0.19, 0.00. These 5f orbitals are found without spin–orbit coupling, which would mix them, so the real states are combinations of them.", "The electrons with a U may settle in several states, and this is the lowest that a search found in this cell.", "The band gap runs from the top of the valence bands at Γ in the minority spin to the bottom of the conduction bands at the zone-boundary point k = (0, 0.5, 0.5) in the other. The least direct gap within one spin lies at a point near k = (0, 0.42, 0.11). Here k is in the reciprocal axes of the conventional cell."]}, "run_times": {"relaxation_and_ground_state": ["The learned potential PET-OMat, first guess at the structure, which DFT may not use (20 atoms): 12 s on 4 vCPUs (AMD EPYC).", "r²SCAN+U single point, 9 runs (20 atoms): from 22 s (24 k-points, light settings) to 2.0 min (24 k-points, spin-polarised, light settings) on 4 vCPUs (Intel Xeon), summing to 12 min.", "r²SCAN+U single point, 10 runs (spin-polarised): from 10 s (20 atoms, 24 k-points, light settings) to 2.9 min (40 atoms, 48 k-points) on 16 vCPUs, summing to 9.3 min.", "r²SCAN+U search for the lowest filling of the orbitals, 2 runs (20 atoms, 8 k-points, spin-polarised, light settings): 37 s to 4.0 min each on 4 vCPUs (Intel Xeon).", "r²SCAN+U relaxation (20 atoms, 24 k-points, spin-polarised, 7 steps): 2.7 min on 16 vCPUs (Intel Xeon).", "r²SCAN+U single point with band energies, 4 runs (20 atoms, spin-polarised): from 26 s (24 k-points, bands at 18 k-points) to 2.6 min (96 k-points, bands at 85 k-points) on 16 vCPUs (Intel Xeon), summing to 5.2 min.", "r²SCAN+U+SOC single point with band energies, 2 runs (20 atoms, 24 k-points): 2.5 min (bands at 18 k-points) and 8.2 min (with a search for the band edges over many further k-points) on 16 vCPUs (Intel Xeon).", "Together these used 8.5 vCPU-hours."]}}